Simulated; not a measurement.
{"formula": "CaCu2Si2", "space_group": "I4/mmm", "property": "Seebeck coefficient against doping and temperature", "of": {"carriers": "electrons"}, "method": {"name": "Boltzmann equation at a constant relaxation time, on HSE06's bands with spin–orbit coupling, as our own script fitted them to its levels and r²SCAN's", "program": "The DFT code and BoltzTraP2 26.3.1", "known_error": "In our tests on five undoped semimetals at 300 K, it had the wrong sign in two, and missed the measured coefficients by 8 to 79 μV/K, while it gave another, Fe₂VAl, a false gap of about 1 eV. In later tests with the DFT code on ScAs and WSi₂, whose bands overlap by over 1 eV, it had the right signs, and missed their small coefficients by up to 7 μV/K. Our only test on a doped crystal whose bands overlap by over 0.1 eV in r²SCAN was Cu₃SbSe₄, which is really a semiconductor, and there it missed measured coefficients by up to 370 μV/K."}, "notes": ["Each mass is that of one parabolic band with as many electrons and the same conductivity or Seebeck coefficient. Those are of the electrons alone, and count the undoped crystal's own among them. The Seebeck mass is null where no such band was found.", "The values without an axis are for grains of all orientations side by side.", "While one sign of carrier conducts, the coefficient depends on how the relaxation time changes with energy, and not on its length. The second set of values has scattering in proportion to the density of states, which in doped crystals missed measurements by more, nearly always falling short, and sometimes had the wrong sign. Among undoped semimetals it had the measured sign in CoSi, NbP, NbAs, TaAs and ScAs, but on r²SCAN's bands not in Fe₂VAl.", "Doping only moves the Fermi level in the static crystal's bands, which is crude at 10²¹ per cm³. Phonon drag and polarons are left out, and whether the crystal can be so doped or so heated isn't calculated."], "caution": "Some of these results are doubtful; see the notes after them.", "structure": {"cell": {"a": 4.035, "c": 9.855}, "sites": [["Ca", "2a", 0, 0, 0], ["Cu", "4d", 0, 0.5, 0.25], ["Si", "4e", 0, 0, 0.3798]], "relaxed_in": "r²SCAN", "starting_structure": "a measured one from the Crystallography Open Database"}, "values": {"seebeck_coefficient_microvolt_per_K": null}, "ground_state": {"method": "r²SCAN", "program": "dft", "energy_above_hull_meV_per_atom": 0, "magnetic_order": "none"}, "notes_on_the_results": {"notes": ["The fit to HSE06's levels misses by more than our check allows. So the figures are only a guide, and aren't counted as this crystal's values.", "The bands are r²SCAN's, corrected by a fit to HSE06's own levels at 100 k-points. Near the edges the fit misses a point that is left out of it by about 157 meV, on average.", "The bands have an overlap of 4.09 eV, against an overlap of 3.50 eV in r²SCAN with spin–orbit coupling. A narrow gap or an overlap can change much with the method, and these results with it.", "Within 0.3 eV of their bottom, the conduction bands have minima at the zone-boundary point k = (0.5, 0.5, 0.5) (2 valleys). Here k is in the reciprocal axes of the conventional cell. Valleys with a barrier of under 15 meV between them count as one.", "BoltzTraP2 interpolated the bands from 825 k-points that symmetry leaves distinct, and misses further points in and around the overlap by about 12 meV.", "If the real crystal has a gap, even HSE06 may leave it too narrow or closed, since the structure was relaxed without one, which can move the bonds that set it.", "The undoped crystal's own electrons and holes change the coefficient by 10 μV/K or more up to 10²¹ per cm³ at 300 K, up to 10²¹ at 600 K and up to 10²¹ at 900 K, and the second set's often at heavier doping and lower temperature too. Those values, of which some even have their sign reversed, hang on the overlap, and on giving electrons and holes the same relaxation time.", "The undoped values hang on the overlap, and the coefficient above all on the assumption that electrons and holes have the same relaxation time.", "No doping that was calculated gives the coefficient the carriers' own sign, so they have no power factor."]}, "run_times": {"this_property": ["r²SCAN+SOC single point with band energies, 10 runs (5 atoms, 600 k-points): from 9 s (bands at 21 k-points) to 17 s (bands at 79 k-points) on 16 vCPUs (AMD EPYC), summing to 2.3 min.", "r²SCAN+SOC single point with band energies (5 atoms, 600 k-points, bands at 12 k-points): 19 s on 4 vCPUs (AMD EPYC).", "Gaussian-process model of a hybrid's correction to the bands, 5 runs: 1 to 2 s each on 4 vCPUs (AMD EPYC), summing to 8 s.", "HSE06+SOC single point with band energies, 4 runs (5 atoms, 75 k-points, light settings): from 3.0 min (bands at 20 k-points) to 4.7 min (bands at 28 k-points) on 16 vCPUs (AMD EPYC), summing to 15 min.", "BoltzTraP2, band interpolation and Boltzmann transport (5 atoms, 11 bands, 825 irreducible k-points): 45 s on 4 vCPUs (AMD EPYC).", "BoltzTraP2, band interpolation and search for valleys (5 atoms, 11 bands, 825 irreducible k-points): 38 s on 4 vCPUs (AMD EPYC).", "Together these used 4.8 vCPU-hours."]}}